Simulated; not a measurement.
{"formula": "BaWO4", "space_group": "I4_1/a", "property": "relaxed structure and ground state", "method": {"name": "rev-vdW-DF2", "program": "VASP 6.6.1", "in_general": "The crystal is relaxed with density functional theory in VASP, a plane-wave PAW code, using rev-vdW-DF2, a nonlocal van der Waals functional, with spin. DFT starts from a learned potential's guess (PET-MAD or PET-OMat) where that lies near the starting structure, and from the starting structure too where the guess goes far. A few collinear magnetic orders are tried wherever a moment survives, and the relaxation keeps the starting symmetry unless such an order lowers it. All this is at 0 K, for perfectly ordered crystals, without zero-point energy, spin–orbit coupling or a Hubbard U. VASP gives the energies, forces and stresses, and our own optimiser moves the atoms and the cell, with the stress corrected for the finite cutoff."}, "structure": {"origin_choice": 2, "cell": {"a": 5.635, "c": 12.69}, "sites": [["Ba", "4a", 0, 0.25, 0.125], ["W", "4b", 0, 0.25, 0.625], ["O", "16f", 0.1266, 0.0178, 0.704]], "relaxed_in": "rev-vdW-DF2", "starting_structure": "a calculated one from the Materials Project", "before_relaxation": {"space_group": "I4_1/a", "origin_choice": 2, "cell": {"a": 5.667, "c": 12.739}, "sites": [["Ba", "4a", 0, 0.25, 0.125], ["W", "4b", 0, 0.25, 0.625], ["O", "16f", 0.1255, 0.0193, 0.7036]]}}, "values": {"volume_Å3_per_atom": 16.79, "density_g_per_cm3": 6.35, "formation_energy_eV_per_atom": -2.812, "band_gap_eV": 4.66, "least_direct_gap_eV": 4.69, "magnetic_order": "none"}, "notes_on_the_results": {"notes": ["Relaxed BaWO₄: space group I4_1/a, 12 atoms in the primitive cell, 16.79 Å³ per atom, 6.35 g/cm³", "Neighbours: Ba has 8 O (4 at 2.74 and 4 at 2.78 Å) [BaO₈ triangular dodecahedron]. W has 4 O at 1.80 Å [WO₄ tetrahedron]. O has 1 W at 1.80 Å and 2 Ba at 2.74 and 2.78 Å. The shortest Ba–W distance is 3.98 Å.", "Formation energy: −2.812 eV per atom, from bcc Ba (space group Im-3m), bcc W (space group Im-3m) and O₂ molecules.", "Magnetism: no moments survive from a start with parallel spins.", "Band gap (rev-vdW-DF2): 4.66 eV, indirect, from Γ to the zone-boundary point k = (0, 0, 1). The least direct gap is 4.69 eV, at Γ. Here k is in the reciprocal axes of the conventional cell."]}, "run_times": {"this_calculation": ["VASP, rev-vdW-DF2 single point, 2 runs (12 atoms): 88 s (128 k-points) and 2.1 min (32 k-points, spin-polarised, light settings) on 16 vCPUs (AMD EPYC).", "The learned potential PET-OMat, finite-difference Hessian to precondition DFT's relaxation (12 atoms): 7 s on 4 vCPUs (AMD EPYC).", "VASP, rev-vdW-DF2 relaxation (12 atoms, 32 k-points, 5 steps): 3.4 min on 16 vCPUs (AMD EPYC).", "VASP, rev-vdW-DF2 single point with band energies (12 atoms, 4×4×4 k-mesh, bands at 50 k-points): 1.7 min on 16 vCPUs (AMD EPYC).", "Together these used 2.3 vCPU-hours."]}}